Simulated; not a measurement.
{"formula": "Fe2Ta11Se8", "space_group": "Pnnm", "property": "magnetic ground state among collinear orders", "method": {"name": "r²SCAN", "program": "dft", "known_error": "On metals of V to Ni other than oxides and halides in our tests, it told rightly whether a magnet has a net moment or is an antiferromagnet in 82 of 96, made strong magnets' net moments 14% too large on average, and gave moments to 13 of 22 that have no magnetic order. Its competing phases and elements may have used any of our builds. Put on one zero, their energies agreed within 0.13 meV per atom in nine of ten, but about one magnetic run in fifty ended in another state."}, "notes": ["The moments are spins alone, and a site's is that within a sphere whose radius is about 0.4 of its atom's shortest bond.", "A label such as Ta1 counts that element's sites, in the structure's order.", "The values with spin–orbit coupling rest on a further run, with no atom moved and the spins started along c. All the others leave it out.", "Plain r²SCAN's moments in the antiferromagnetic metals that we tested were about right where the measured ones are large, but 1 to 2 μB too high where those are about 2 μB or less. Plain r²SCAN also gives moments, small or large, to many metals that have no magnetic order."], "caution": "Some of these results are doubtful; see the notes after them.", "values": {"magnetic_order": "antiferromagnetic", "kind_of_order_is_decided_in_this_method": true, "net_moment_μB_per_formula_unit": 0.0, "site_moments_μB": {"Fe": [2.06, -2.06], "Ta1": [0.19, -0.19], "Ta2": [0.13, -0.13], "Ta4": [0.24, -0.24]}, "with_spin_orbit": {"sizes_of_spin_moments_μB": {"Fe": 2.05, "Ta": {"from": 0.01, "to": 0.23}}}, "without_it_on_the_same_k_points": {"sizes_of_spin_moments_μB": {"Fe": 2.08, "Ta": {"from": 0.01, "to": 0.24}}}, "list_of_orders": [{"order": "the ground state's order (spins opposed in all of the Fe–Fe pairs at 3.39 Å, none at 5.64 Å and half at 7.91 Å)", "energy_meV_per_magnetic_atom": -61}, {"order": "spins opposed in all of the Fe–Fe pairs at 3.39 Å, all at 5.64 Å and half at 7.91 Å", "energy_meV_per_magnetic_atom": -9.2}, {"order": "spins opposed in none of the Fe–Fe pairs at 3.39 Å, none at 5.64 Å and half at 7.91 Å", "energy_meV_per_magnetic_atom": -1.4}, {"order": "spins opposed in none of the Fe–Fe pairs at 3.39 Å, half at 5.64 Å and half at 7.91 Å", "energy_meV_per_magnetic_atom": -0.8}, {"order": "parallel spins", "energy_meV_per_magnetic_atom": 0}]}, "structure": {"cell": {"a": 12.125, "b": 19.78, "c": 3.408}, "sites": [["Fe", "4g", 0.0998, 0.1287, 0], ["Ta", "2a", 0, 0, 0], ["Ta", "4g", 0.0497, 0.7582, 0], ["Ta", "4g", 0.3207, 0.5498, 0], ["Ta", "4g", 0.3271, 0.1466, 0], ["Ta", "4g", 0.3435, 0.7134, 0], ["Ta", "4g", 0.4385, 0.3853, 0], ["Se", "4g", 0.1113, 0.5544, 0], ["Se", "4g", 0.205, 0.9432, 0], ["Se", "4g", 0.2879, 0.2848, 0], ["Se", "4g", 0.4591, 0.8255, 0]], "relaxed_in": "r²SCAN", "starting_structure": "a calculated one from the Materials Project"}, "ground_state": {"method": "r²SCAN", "program": "dft", "energy_above_hull_meV_per_atom": 12}, "notes_on_the_results": {"notes": ["By their coarse meshes of k-points, the list's energies can be several meV off.", "Spins are opposed in all of the Fe–Fe pairs at 3.41 Å. The spins form (001) layers 1.7 Å apart, two up and two down.", "This is the lowest state found from 15 collinear starts. The list's distances and energies, per Fe, are from rougher runs with fewer k-points, on the structure relaxed from parallel spins. With the two compared states relaxed and with the full k-points, this state lies 75 meV per Fe below parallel spins. The list leaves out further states, from −0.4 up."]}}